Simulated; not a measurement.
{"subject": "A step of wet etching: the Ge–O bond of Ge(OH)₂F–OSiH₃, attacked in water by HF with H₃O⁺, with 3 further water molecules", "context": "The cluster is a free molecule that stands for one site of SiGe's oxide, with no lattice to hold it. The etchant is met in acidified HF. Clusters and etchants are crossed systematically, so this needn't be a workable etch, and one step's rate isn't a film's etch rate.", "cluster_smiles": "[OH][Ge:1]([OH])([F])[O:2][SiH3]", "etchant_smiles": "[FH:3].[OH3+]", "numbered_atoms": "1 is the centre, 2 leaves it, and 3 or an atom like it attacks. Protons on N, O, S and halogens are free to move, so the names are of the starting forms.", "total_charge": 1, "method": {"search": "A learned potential (OrbMol-v2), with a correction for the solvent that we fitted to DFT, searched at random for the complexes, intermediates and saddles, with protons passing directly or by way of the other molecules. It kept only paths on which the named etchant breaks the named bond, though a water may bind the centre too, and which leave the cluster's other bonds whole. So an attack by another of the molecules, on another bond or on a capping group may be faster. Most of that search ran on a quicker network that we taught to copy the potential, which then refined the lowest. All structures are closed shells, so no path by way of radicals, or of the solid's own electrons and holes, was searched.", "structures_and_vibrations": "B3LYP-D4 in PySCF, in a C-PCM continuum of water with SMD's radii (but at least 2 Å for metals), then converged the lowest candidates, followed each saddle downhill to both its ends by relaxations in short steps, and gave the vibrations, by differences of its forces. Its basis is def2-SVP on H to F, and def2-TZVP on heavier atoms without the main groups' f functions, with diffuse functions on N, chalcogens and halogens. Every structure, vibration and energy here is from DFT or beyond. ", "energies": "Final energies are single points by PySCF, in the def2-TZVPD basis with density fitting, in SMD's continuum of water at 25 °C, with SMD18's radii for Br and I and at least 2 Å for each metal. Elements past Kr have def2's scalar-relativistic core potentials, and there is no other relativity, no spin–orbit coupling and no counterpoise correction. The second continuum is C-PCM, with 1.2 times the van der Waals radii (1.32 Å for H, and at least 2.4 Å for metals) and no surface tensions. The values in a vacuum are on the same structures. There most ions with two or more negative charges don't bind their last electrons, which only the basis holds in. CCSD(T) is a composite estimate of its basis limit in a vacuum, with ωB97M-V's solvation energy added: Hartree–Fock in quadruple zeta, MP2's correlation extrapolated from triple and quadruple zeta (both by PySCF), and Psi4's DLPNO-CCSD(T) less its local MP2 in triple zeta, with its normal cut-offs, but for a tight one on pairs and looser ones on triples. The bases are jun-cc-pV(n+d)Z for H, B to F and Al to Cl, cc-pwCVnZ for the d block, and aug-cc-pwCVnZ less its highest diffuse shell for the heavier p block, with core potentials from Cu on. The d block's outer cores and the heavier p block's d shells are correlated, and other cores are frozen. On 14 small reactions of ours, the local approximation was 0.014 eV (0.6% of their mean size) from canonical CCSD(T) on average, and at most 0.04 eV (3%), and bound every complex a little too weakly. ωB97M-V was repeated in def2-QZVPPD, as a check of the basis. Psi4 repeated ωB97M-V as a second code, with PCMSolver's IEF-PCM on the same spheres, in the median of five tilings. It began from PySCF's orbitals in a small basis, and took from PySCF SMD's surface tensions and any core potentials' integrals.", "charges_and_bond_orders": "Charges, Wiberg's bond orders (both in intrinsic atomic orbitals) and frontier levels are ωB97M-V's in SMD. Atoms are numbered by their lines in that point's own structure, and angles are in degrees.", "free_energies": "A free energy adds to each method's energy the zero-point and thermal terms of a rigid rotor and harmonic oscillator, with Grimme's free-rotor entropy for soft modes, at 1 mol/L. Each state is the lowest arrangement that was found for it, with no symmetry number or entropy of conformers, so values are for one bond. Changes of conformer and of hydrogen bonds, the moves of protons away from an intermediate's centre or within the reactants' and products' complexes, and a metal's uptake of water are all taken to be fast.", "barriers_and_rates": "The barrier is the largest rise in free energy along the path, from the separate reactants, their complex, or any intermediate that is reached before that rise's top. B3LYP-D4, with estimated thermal terms, judges which minima off the path are so reached. But where such a minimum seemed deep enough to raise the barrier, and its way in lay within about 30 kJ/mol of that top, ωB97M-V at 25 °C settles it for all methods. Every method's barrier is along the path that is lowest by ωB97M-V, which needn't be its own lowest. Rates are Eyring's, with no tunnelling or recrossing. The continuum is that of pure water at 25 °C at every temperature, which is a rough stand-in for a hot or concentrated bath, and its own entropy is counted in the energy. Bringing molecules together costs a gas's entropy here, so a barrier from the separate reactants probably grows too fast with temperature, by roughly 15 kJ/mol in 100 K, and these rates give no reliable activation energy."}, "known_errors": "These calculations missed their check against measurements, in every method. On 31 measured rates of molecules in water, ωB97M-V's barriers are 13 kJ/mol (17%) off on average, which is over a hundredfold in rate. It orders 49 of 53 clearly different pairs of molecules' rates rightly, but its differences are about as far off as the measured ones are large. Against 19 etch rates of Si, Ge and their compounds, each taken as one site's barrier, it's 27 kJ/mol (30%) off, and orders only 16 of 21 clear pairs rightly, so it doesn't predict selectivities. Its 22 activation energies are 30 kJ/mol (51%) too low on average. No molecule tested an oxidation, fluoride's attack on Si, or any bond of Si or Ge but Si–O, and nothing tested HfO₂, ZrO₂, a low-k film or any III–V compound but AlN. In our own tests, three new searches in place of the one, with an earlier and less thorough way of following them up, moved 102 barriers by 4 kJ/mol (6%) on average, 13 of them by over 10, and by at most 26. Converging and vibrating the structures again in a triple-zeta basis on every atom moved 21 smaller cases' barriers by 1.2 kJ/mol (1.4%) on average, and by at most 4. The forces leave out the grid's response. Adding it, on a finer grid, moved 34 structures' free energies by 0.3 kJ/mol on average (0.4% of a typical barrier), and by at most 3.", "separate_reactants": {"about": "The zero of every level is the cluster alone at 1 mol/L, and the etchant together with its waters at 1 mol/L, each in the continuum. That leaves out the coming together of HF and H₃O⁺ from a dilute bath, whose free energy is +21 kJ/mol by ωB97M-V at 1 mol/L, from three waters round each.", "cluster": {"centre": "Ge2", "centre's_charge": 1.88, "centre's_neighbours": [{"atoms": "Ge2–O5", "group": "O(Si), which leaves", "length_ang": 1.743, "bond_order": 0.77, "charge": -0.97, "hydrogen_bonds_accepted": 0}, {"atoms": "Ge2–O1", "group": "OH", "length_ang": 1.756, "bond_order": 0.81, "charge": -0.85, "hydrogen_bonds_accepted": 0, "angle_from_the_leaving_atom": 109}, {"atoms": "Ge2–O3", "group": "OH", "length_ang": 1.758, "bond_order": 0.81, "charge": -0.85, "hydrogen_bonds_accepted": 0, "angle_from_the_leaving_atom": 114}, {"atoms": "Ge2–F4", "group": "F", "length_ang": 1.76, "bond_order": 0.62, "charge": -0.57, "hydrogen_bonds_accepted": 0, "angle_from_the_leaving_atom": 105}], "highest_filled_eV": -11.279, "lowest_empty_eV": 0.424, "imaginary_modes_counted_as_real_per_cm": ["40i", "33i"]}, "etchant_with_its_waters": {"molecules": "HF + H₃O⁺ + 3 H₂O", "highest_filled_eV": -12.274, "imaginary_modes_counted_as_real_per_cm": ["30i"]}}, "mechanism": "associative: the centre takes a new group, and the bond breaks afterwards", "lowest_path_found": [{"point": "the reactants' complex", "molecules": "GeSiH₅O₃F + F⁻ + 2 H₃O⁺ + 2 H₂O", "free_energy_at_25_C_kJ_per_mol": {"ωB97M-V": 30.2, "PBE0-D3(BJ)": 24.8, "r²SCAN-D4": 25.3, "LC-ωPBE-D3(BJ)": 31.5, "ωB97M-V in C-PCM": 44.4}, "energy_without_thermal_terms_by_ωB97M-V_kJ_per_mol": -40.6, "centre": "Ge2", "centre's_charge": 1.86, "centre's_neighbours": [{"atoms": "Ge2–O5", "group": "O(Si), which leaves", "length_ang": 1.772, "bond_order": 0.72, "charge": -0.96, "hydrogen_bonds_accepted": 1}, {"atoms": "Ge2–O1", "group": "OH", "length_ang": 1.76, "bond_order": 0.79, "charge": -0.82, "hydrogen_bonds_accepted": 1, "angle_from_the_leaving_atom": 110}, {"atoms": "Ge2–O3", "group": "OH", "length_ang": 1.745, "bond_order": 0.85, "charge": -0.86, "hydrogen_bonds_accepted": 0, "angle_from_the_leaving_atom": 114}, {"atoms": "Ge2–F4", "group": "F", "length_ang": 1.753, "bond_order": 0.64, "charge": -0.56, "hydrogen_bonds_accepted": 0, "angle_from_the_leaving_atom": 106}], "imaginary_modes_counted_as_real_per_cm": ["10i"]}, {"point": "saddle 1", "what": "Between the two ends of its descents, Ge2–F7 forms and H17 moves from F7 to O10.", "unstable_mode_per_cm": "133i", "that_mode_mostly_changes": ["Ge2–F7", "O10–H17", "F7–H17"], "free_energy_at_25_C_kJ_per_mol": {"ωB97M-V": 28.1, "PBE0-D3(BJ)": 31.1, "r²SCAN-D4": 23.7, "LC-ωPBE-D3(BJ)": 33.5, "ωB97M-V in C-PCM": 36.2}, "energy_without_thermal_terms_by_ωB97M-V_kJ_per_mol": -38.4, "note": "By ωB97M-V, with the thermal terms, it lies under a neighbouring minimum, and so is no barrier from that side.", "centre": "Ge2", "centre's_charge": 1.83, "centre's_neighbours": [{"atoms": "Ge2–O5", "group": "O(Si), which leaves", "length_ang": 1.747, "bond_order": 0.79, "charge": -0.96, "hydrogen_bonds_accepted": 0}, {"atoms": "Ge2–O1", "group": "OH", "length_ang": 1.774, "bond_order": 0.77, "charge": -0.82, "hydrogen_bonds_accepted": 1, "angle_from_the_leaving_atom": 121}, {"atoms": "Ge2–O3", "group": "OH", "length_ang": 1.771, "bond_order": 0.75, "charge": -0.81, "hydrogen_bonds_accepted": 1, "angle_from_the_leaving_atom": 116}, {"atoms": "Ge2–F4", "group": "F", "length_ang": 1.77, "bond_order": 0.6, "charge": -0.59, "hydrogen_bonds_accepted": 0, "angle_from_the_leaving_atom": 100}, {"atoms": "Ge2–F7", "group": "FH", "length_ang": 2.439, "bond_order": 0.14, "charge": -0.57, "hydrogen_bonds_accepted": 0, "angle_from_the_leaving_atom": 81}], "other_changing_bonds": [{"atoms": "F7–H17", "length_ang": 1.118, "bond_order": 0.43}, {"atoms": "O10–H17", "length_ang": 1.232, "bond_order": 0.39}], "other_imaginary_modes_counted_as_real_per_cm": ["13i"]}, {"point": "intermediate 1", "what": "an adduct", "molecules": "GeSiH₅O₃F₂⁻ + 2 H₃O⁺ + 2 H₂O", "free_energy_at_25_C_kJ_per_mol": {"ωB97M-V": 13.9, "PBE0-D3(BJ)": 19.6, "r²SCAN-D4": 9.0, "LC-ωPBE-D3(BJ)": 22.8, "ωB97M-V in C-PCM": 31.5}, "energy_without_thermal_terms_by_ωB97M-V_kJ_per_mol": -75.8, "centre": "Ge2", "centre's_charge": 1.82, "centre's_neighbours": [{"atoms": "Ge2–O5", "group": "O(Si), which leaves", "length_ang": 1.815, "bond_order": 0.64, "charge": -0.95, "hydrogen_bonds_accepted": 1}, {"atoms": "Ge2–O1", "group": "OH", "length_ang": 1.785, "bond_order": 0.77, "charge": -0.87, "hydrogen_bonds_accepted": 0, "angle_from_the_leaving_atom": 120}, {"atoms": "Ge2–O3", "group": "OH", "length_ang": 1.813, "bond_order": 0.68, "charge": -0.8, "hydrogen_bonds_accepted": 1, "angle_from_the_leaving_atom": 117}, {"atoms": "Ge2–F4", "group": "F", "length_ang": 1.844, "bond_order": 0.49, "charge": -0.6, "hydrogen_bonds_accepted": 1, "angle_from_the_leaving_atom": 91}, {"atoms": "Ge2–F7", "group": "F", "length_ang": 1.855, "bond_order": 0.48, "charge": -0.63, "hydrogen_bonds_accepted": 0, "angle_from_the_leaving_atom": 90}]}, {"point": "saddle 2", "what": "Between the two ends of its descents, H20 moves from O11 to O3.", "unstable_mode_per_cm": "441i", "that_mode_mostly_changes": ["O3–H20", "O11–H20"], "free_energy_at_25_C_kJ_per_mol": {"ωB97M-V": 13.5, "PBE0-D3(BJ)": 16.0, "r²SCAN-D4": 5.1, "LC-ωPBE-D3(BJ)": 19.9, "ωB97M-V in C-PCM": 27.2}, "energy_without_thermal_terms_by_ωB97M-V_kJ_per_mol": -65.7, "note": "By ωB97M-V, with the thermal terms, it lies under a neighbouring minimum, and so is no barrier from that side.", "centre": "Ge2", "centre's_charge": 1.84, "centre's_neighbours": [{"atoms": "Ge2–O5", "group": "O(Si), which leaves", "length_ang": 1.793, "bond_order": 0.69, "charge": -0.96, "hydrogen_bonds_accepted": 1}, {"atoms": "Ge2–O1", "group": "OH", "length_ang": 1.807, "bond_order": 0.69, "charge": -0.81, "hydrogen_bonds_accepted": 1, "angle_from_the_leaving_atom": 120}, {"atoms": "Ge2–O3", "group": "OH", "length_ang": 1.895, "bond_order": 0.54, "charge": -0.76, "hydrogen_bonds_accepted": 1, "angle_from_the_leaving_atom": 90}, {"atoms": "Ge2–F4", "group": "F", "length_ang": 1.836, "bond_order": 0.52, "charge": -0.61, "hydrogen_bonds_accepted": 0, "angle_from_the_leaving_atom": 91}, {"atoms": "Ge2–F7", "group": "F", "length_ang": 1.78, "bond_order": 0.6, "charge": -0.58, "hydrogen_bonds_accepted": 0, "angle_from_the_leaving_atom": 121}], "other_changing_bonds": [{"atoms": "O3–H20", "length_ang": 1.23, "bond_order": 0.4}, {"atoms": "O11–H20", "length_ang": 1.186, "bond_order": 0.44}]}, {"point": "intermediate 2", "what": "an adduct", "molecules": "GeSiH₆O₃F₂ + H₃O⁺ + 3 H₂O", "free_energy_at_25_C_kJ_per_mol": {"ωB97M-V": -3.8, "PBE0-D3(BJ)": 3.1, "r²SCAN-D4": -5.0, "LC-ωPBE-D3(BJ)": 4.1, "ωB97M-V in C-PCM": -0.6}, "energy_without_thermal_terms_by_ωB97M-V_kJ_per_mol": -82.8, "centre": "Ge2", "centre's_charge": 1.85, "centre's_neighbours": [{"atoms": "Ge2–O5", "group": "O(Si), which leaves", "length_ang": 1.768, "bond_order": 0.74, "charge": -0.98, "hydrogen_bonds_accepted": 0}, {"atoms": "Ge2–O1", "group": "OH₂", "length_ang": 1.965, "bond_order": 0.44, "charge": -0.68, "hydrogen_bonds_accepted": 0, "angle_from_the_leaving_atom": 87}, {"atoms": "Ge2–O3", "group": "OH", "length_ang": 1.796, "bond_order": 0.71, "charge": -0.81, "hydrogen_bonds_accepted": 1, "angle_from_the_leaving_atom": 123}, {"atoms": "Ge2–F4", "group": "F", "length_ang": 1.82, "bond_order": 0.54, "charge": -0.61, "hydrogen_bonds_accepted": 0, "angle_from_the_leaving_atom": 94}, {"atoms": "Ge2–F7", "group": "F", "length_ang": 1.768, "bond_order": 0.61, "charge": -0.58, "hydrogen_bonds_accepted": 0, "angle_from_the_leaving_atom": 120}]}, {"point": "saddle 3", "what": "Between the two ends of its descents, Ge2–O9 forms and H20 moves from O8 to O1.", "unstable_mode_per_cm": "79i", "that_mode_mostly_changes": ["Ge2–O9"], "free_energy_at_25_C_kJ_per_mol": {"ωB97M-V": 26.8, "PBE0-D3(BJ)": 40.0, "r²SCAN-D4": 24.8, "LC-ωPBE-D3(BJ)": 38.3, "ωB97M-V in C-PCM": 33.4}, "energy_without_thermal_terms_by_ωB97M-V_kJ_per_mol": -50.6, "centre": "Ge2", "centre's_charge": 1.82, "centre's_neighbours": [{"atoms": "Ge2–O5", "group": "O(Si), which leaves", "length_ang": 1.773, "bond_order": 0.71, "charge": -0.99, "hydrogen_bonds_accepted": 0}, {"atoms": "Ge2–O1", "group": "OH", "length_ang": 1.822, "bond_order": 0.66, "charge": -0.79, "hydrogen_bonds_accepted": 1, "angle_from_the_leaving_atom": 109}, {"atoms": "Ge2–O3", "group": "OH₂", "length_ang": 1.954, "bond_order": 0.46, "charge": -0.68, "hydrogen_bonds_accepted": 0, "angle_from_the_leaving_atom": 91}, {"atoms": "Ge2–F4", "group": "F", "length_ang": 1.778, "bond_order": 0.6, "charge": -0.58, "hydrogen_bonds_accepted": 0, "angle_from_the_leaving_atom": 107}, {"atoms": "Ge2–F7", "group": "F", "length_ang": 1.812, "bond_order": 0.55, "charge": -0.6, "hydrogen_bonds_accepted": 0, "angle_from_the_leaving_atom": 98}, {"atoms": "Ge2–O9", "group": "OH₂", "length_ang": 2.816, "bond_order": 0.08, "charge": -0.72, "hydrogen_bonds_accepted": 1, "angle_from_the_leaving_atom": 176}], "other_changing_bonds": [{"atoms": "O1–H20", "length_ang": 1.454, "bond_order": 0.22}, {"atoms": "O8–H20", "length_ang": 1.053, "bond_order": 0.6}]}, {"point": "intermediate 3", "what": "an adduct", "molecules": "GeSiH₉O₄F₂⁺ + 3 H₂O", "free_energy_at_25_C_kJ_per_mol": {"ωB97M-V": -8.5, "PBE0-D3(BJ)": 8.5, "r²SCAN-D4": -7.9, "LC-ωPBE-D3(BJ)": 3.5, "ωB97M-V in C-PCM": -5.9}, "energy_without_thermal_terms_by_ωB97M-V_kJ_per_mol": -91.9, "centre": "Ge2", "centre's_charge": 1.8, "centre's_neighbours": [{"atoms": "Ge2–O5", "group": "O(Si), which leaves", "length_ang": 1.798, "bond_order": 0.67, "charge": -0.99, "hydrogen_bonds_accepted": 0}, {"atoms": "Ge2–O1", "group": "OH₂", "length_ang": 2.016, "bond_order": 0.41, "charge": -0.66, "hydrogen_bonds_accepted": 0, "angle_from_the_leaving_atom": 175}, {"atoms": "Ge2–O3", "group": "OH₂", "length_ang": 1.96, "bond_order": 0.45, "charge": -0.68, "hydrogen_bonds_accepted": 0, "angle_from_the_leaving_atom": 91}, {"atoms": "Ge2–F4", "group": "F", "length_ang": 1.801, "bond_order": 0.55, "charge": -0.61, "hydrogen_bonds_accepted": 0, "angle_from_the_leaving_atom": 97}, {"atoms": "Ge2–F7", "group": "F", "length_ang": 1.804, "bond_order": 0.55, "charge": -0.6, "hydrogen_bonds_accepted": 0, "angle_from_the_leaving_atom": 97}, {"atoms": "Ge2–O9", "group": "OH₂", "length_ang": 1.949, "bond_order": 0.46, "charge": -0.68, "hydrogen_bonds_accepted": 0, "angle_from_the_leaving_atom": 93}]}, {"point": "saddle 4", "what": "Between the two ends of its descents, H17 moves from O3 to O11 and H22 moves from O11 to O5.", "unstable_mode_per_cm": "533i", "that_mode_mostly_changes": ["O5–H22", "O11–H22"], "free_energy_at_25_C_kJ_per_mol": {"ωB97M-V": 8.2, "PBE0-D3(BJ)": 21.6, "r²SCAN-D4": 1.9, "LC-ωPBE-D3(BJ)": 18.1, "ωB97M-V in C-PCM": 6.6}, "energy_without_thermal_terms_by_ωB97M-V_kJ_per_mol": -63.1, "centre": "Ge2", "centre's_charge": 1.79, "centre's_neighbours": [{"atoms": "Ge2–O5", "group": "O(Si), which leaves", "length_ang": 1.903, "bond_order": 0.51, "charge": -0.88, "hydrogen_bonds_accepted": 1}, {"atoms": "Ge2–O1", "group": "OH₂", "length_ang": 1.982, "bond_order": 0.44, "charge": -0.68, "hydrogen_bonds_accepted": 0, "angle_from_the_leaving_atom": 175}, {"atoms": "Ge2–O3", "group": "OH", "length_ang": 1.83, "bond_order": 0.66, "charge": -0.86, "hydrogen_bonds_accepted": 1, "angle_from_the_leaving_atom": 91}, {"atoms": "Ge2–F4", "group": "F", "length_ang": 1.813, "bond_order": 0.53, "charge": -0.6, "hydrogen_bonds_accepted": 0, "angle_from_the_leaving_atom": 88}, {"atoms": "Ge2–F7", "group": "F", "length_ang": 1.808, "bond_order": 0.55, "charge": -0.61, "hydrogen_bonds_accepted": 0, "angle_from_the_leaving_atom": 94}, {"atoms": "Ge2–O9", "group": "OH₂", "length_ang": 1.99, "bond_order": 0.41, "charge": -0.68, "hydrogen_bonds_accepted": 0, "angle_from_the_leaving_atom": 90}], "other_changing_bonds": [{"atoms": "O5–H22", "length_ang": 1.225, "bond_order": 0.39}, {"atoms": "O11–H22", "length_ang": 1.192, "bond_order": 0.43}]}, {"point": "intermediate 4", "what": "an adduct", "molecules": "GeSiH₉O₄F₂⁺ + 3 H₂O", "free_energy_at_25_C_kJ_per_mol": {"ωB97M-V": 5.1, "PBE0-D3(BJ)": 22.4, "r²SCAN-D4": 5.1, "LC-ωPBE-D3(BJ)": 18.0, "ωB97M-V in C-PCM": 4.0}, "energy_without_thermal_terms_by_ωB97M-V_kJ_per_mol": -73.5, "centre": "Ge2", "centre's_charge": 1.8, "centre's_neighbours": [{"atoms": "Ge2–O5", "group": "OH(Si), which leaves", "length_ang": 1.938, "bond_order": 0.46, "charge": -0.83, "hydrogen_bonds_accepted": 0}, {"atoms": "Ge2–O1", "group": "OH₂", "length_ang": 2.014, "bond_order": 0.4, "charge": -0.67, "hydrogen_bonds_accepted": 0, "angle_from_the_leaving_atom": 172}, {"atoms": "Ge2–O3", "group": "OH₂", "length_ang": 1.978, "bond_order": 0.43, "charge": -0.68, "hydrogen_bonds_accepted": 0, "angle_from_the_leaving_atom": 88}, {"atoms": "Ge2–F4", "group": "F", "length_ang": 1.805, "bond_order": 0.55, "charge": -0.61, "hydrogen_bonds_accepted": 0, "angle_from_the_leaving_atom": 93}, {"atoms": "Ge2–F7", "group": "F", "length_ang": 1.806, "bond_order": 0.54, "charge": -0.6, "hydrogen_bonds_accepted": 0, "angle_from_the_leaving_atom": 88}, {"atoms": "Ge2–O9", "group": "OH", "length_ang": 1.807, "bond_order": 0.7, "charge": -0.89, "hydrogen_bonds_accepted": 0, "angle_from_the_leaving_atom": 95}]}, {"point": "saddle 5", "what": "Between the two ends of its descents, H18 moves from O1 to O10.", "unstable_mode_per_cm": "330i", "that_mode_mostly_changes": ["O1–H18", "O10–H18"], "free_energy_at_25_C_kJ_per_mol": {"ωB97M-V": 12.8, "PBE0-D3(BJ)": 24.3, "r²SCAN-D4": 5.4, "LC-ωPBE-D3(BJ)": 21.6, "ωB97M-V in C-PCM": 10.0}, "energy_without_thermal_terms_by_ωB97M-V_kJ_per_mol": -62.3, "note": "By ωB97M-V, with the thermal terms, it lies under a neighbouring minimum, and so is no barrier from that side.", "centre": "Ge2", "centre's_charge": 1.8, "centre's_neighbours": [{"atoms": "Ge2–O5", "group": "OH(Si), which leaves", "length_ang": 1.948, "bond_order": 0.45, "charge": -0.83, "hydrogen_bonds_accepted": 0}, {"atoms": "Ge2–O1", "group": "OH", "length_ang": 1.876, "bond_order": 0.56, "charge": -0.76, "hydrogen_bonds_accepted": 1, "angle_from_the_leaving_atom": 89}, {"atoms": "Ge2–O3", "group": "OH", "length_ang": 1.824, "bond_order": 0.66, "charge": -0.85, "hydrogen_bonds_accepted": 1, "angle_from_the_leaving_atom": 89}, {"atoms": "Ge2–F4", "group": "F", "length_ang": 1.816, "bond_order": 0.53, "charge": -0.6, "hydrogen_bonds_accepted": 0, "angle_from_the_leaving_atom": 84}, {"atoms": "Ge2–F7", "group": "F", "length_ang": 1.81, "bond_order": 0.55, "charge": -0.61, "hydrogen_bonds_accepted": 0, "angle_from_the_leaving_atom": 175}, {"atoms": "Ge2–O9", "group": "OH₂", "length_ang": 2.072, "bond_order": 0.35, "charge": -0.66, "hydrogen_bonds_accepted": 0, "angle_from_the_leaving_atom": 87}], "other_changing_bonds": [{"atoms": "O1–H18", "length_ang": 1.254, "bond_order": 0.37}, {"atoms": "O10–H18", "length_ang": 1.163, "bond_order": 0.46}]}, {"point": "intermediate 5", "what": "an adduct", "molecules": "GeSiH₈O₄F₂ + H₃O⁺ + 2 H₂O", "free_energy_at_25_C_kJ_per_mol": {"ωB97M-V": 16.5, "PBE0-D3(BJ)": 28.7, "r²SCAN-D4": 10.0, "LC-ωPBE-D3(BJ)": 26.0, "ωB97M-V in C-PCM": 14.7}, "energy_without_thermal_terms_by_ωB97M-V_kJ_per_mol": -61.7, "centre": "Ge2", "centre's_charge": 1.79, "centre's_neighbours": [{"atoms": "Ge2–O5", "group": "OH(Si), which leaves", "length_ang": 1.954, "bond_order": 0.44, "charge": -0.83, "hydrogen_bonds_accepted": 0}, {"atoms": "Ge2–O1", "group": "OH", "length_ang": 1.86, "bond_order": 0.58, "charge": -0.79, "hydrogen_bonds_accepted": 1, "angle_from_the_leaving_atom": 89}, {"atoms": "Ge2–O3", "group": "OH", "length_ang": 1.828, "bond_order": 0.65, "charge": -0.85, "hydrogen_bonds_accepted": 1, "angle_from_the_leaving_atom": 89}, {"atoms": "Ge2–F4", "group": "F", "length_ang": 1.818, "bond_order": 0.52, "charge": -0.6, "hydrogen_bonds_accepted": 0, "angle_from_the_leaving_atom": 84}, {"atoms": "Ge2–F7", "group": "F", "length_ang": 1.812, "bond_order": 0.55, "charge": -0.61, "hydrogen_bonds_accepted": 0, "angle_from_the_leaving_atom": 174}, {"atoms": "Ge2–O9", "group": "OH₂", "length_ang": 2.084, "bond_order": 0.34, "charge": -0.66, "hydrogen_bonds_accepted": 0, "angle_from_the_leaving_atom": 87}]}, {"point": "saddle 6", "what": "Between the two ends of its descents, Ge2–O5 breaks.", "unstable_mode_per_cm": "60i", "that_mode_mostly_changes": ["Ge2–O5"], "free_energy_at_25_C_kJ_per_mol": {"ωB97M-V": 31.6, "PBE0-D3(BJ)": 45.0, "r²SCAN-D4": 33.3, "LC-ωPBE-D3(BJ)": 43.0, "ωB97M-V in C-PCM": 39.5}, "energy_without_thermal_terms_by_ωB97M-V_kJ_per_mol": -46.1, "centre": "Ge2", "centre's_charge": 1.83, "centre's_neighbours": [{"atoms": "Ge2–O5", "group": "OH(Si), which leaves", "length_ang": 2.871, "bond_order": 0.07, "charge": -0.9, "hydrogen_bonds_accepted": 0}, {"atoms": "Ge2–O1", "group": "OH", "length_ang": 1.782, "bond_order": 0.77, "charge": -0.86, "hydrogen_bonds_accepted": 0, "angle_from_the_leaving_atom": 75}, {"atoms": "Ge2–O3", "group": "OH", "length_ang": 1.805, "bond_order": 0.69, "charge": -0.8, "hydrogen_bonds_accepted": 1, "angle_from_the_leaving_atom": 75}, {"atoms": "Ge2–F4", "group": "F", "length_ang": 1.774, "bond_order": 0.59, "charge": -0.59, "hydrogen_bonds_accepted": 0, "angle_from_the_leaving_atom": 178}, {"atoms": "Ge2–F7", "group": "F", "length_ang": 1.813, "bond_order": 0.55, "charge": -0.61, "hydrogen_bonds_accepted": 0, "angle_from_the_leaving_atom": 82}, {"atoms": "Ge2–O8", "group": "OH₂", "length_ang": 1.993, "bond_order": 0.41, "charge": -0.67, "hydrogen_bonds_accepted": 0, "angle_from_the_leaving_atom": 89}]}, {"point": "the products' complex", "molecules": "GeH₄O₃F₂ + SiH₄O + H₃O⁺ + 2 H₂O", "free_energy_at_25_C_kJ_per_mol": {"ωB97M-V": 15.6, "PBE0-D3(BJ)": 19.8, "r²SCAN-D4": 12.3, "LC-ωPBE-D3(BJ)": 22.7, "ωB97M-V in C-PCM": 21.8}, "energy_without_thermal_terms_by_ωB97M-V_kJ_per_mol": -62.6, "centre": "Ge2", "centre's_charge": 1.86, "centre's_neighbours": [{"atoms": "Ge2–O5", "group": "OH(Si), which leaves", "length_ang": 3.738, "bond_order": 0, "charge": -0.87, "hydrogen_bonds_accepted": 1}, {"atoms": "Ge2–O1", "group": "OH₂", "length_ang": 1.968, "bond_order": 0.43, "charge": -0.69, "hydrogen_bonds_accepted": 0}, {"atoms": "Ge2–O3", "group": "OH", "length_ang": 1.789, "bond_order": 0.73, "charge": -0.83, "hydrogen_bonds_accepted": 1}, {"atoms": "Ge2–F4", "group": "F", "length_ang": 1.768, "bond_order": 0.62, "charge": -0.57, "hydrogen_bonds_accepted": 0}, {"atoms": "Ge2–F7", "group": "F", "length_ang": 1.815, "bond_order": 0.55, "charge": -0.61, "hydrogen_bonds_accepted": 0}, {"atoms": "Ge2–O8", "group": "OH", "length_ang": 1.798, "bond_order": 0.71, "charge": -0.81, "hydrogen_bonds_accepted": 1}]}], "barrier": {"at_25_C_kJ_per_mol": {"ωB97M-V": 40.1, "PBE0-D3(BJ)": 45.0, "r²SCAN-D4": 41.3, "LC-ωPBE-D3(BJ)": 43.0, "ωB97M-V in C-PCM": 45.4}, "range_over_the_methods_kJ_per_mol": 5.3, "that_range_as_percent_of_ωB97M-V's_barrier": 13, "by_ωB97M-V_it_runs": "from intermediate 3 to saddle 6", "its_parts_by_ωB97M-V_kJ_per_mol": {"energy_in_a_vacuum": 76.4, "the_continuum": -30.6, "zero_point_energy": -3.4, "thermal_enthalpy": -0.2, "minus_T_times_entropy": -2.1}, "the_same_rise_by_the_structures'_B3LYP-D4_kJ_per_mol": 35.8, "the_same_rise_in_repeats_kJ_per_mol": {"ωB97M-V/def2-QZVPPD": 39.1, "ωB97M-V by Psi4": 39.4}}, "rates": [{"celsius": 25, "barrier_by_ωB97M-V_kJ_per_mol": 40.1, "log10_of_the_rate_per_second_with_1_mol_per_L_of_etchant_with_its_parts_together": {"ωB97M-V": 5.8, "PBE0-D3(BJ)": 4.9, "r²SCAN-D4": 5.6, "LC-ωPBE-D3(BJ)": 5.3, "ωB97M-V in C-PCM": 4.8}}, {"celsius": 80, "barrier_by_ωB97M-V_kJ_per_mol": 42.3, "log10_of_the_rate_per_second_with_1_mol_per_L_of_etchant_with_its_parts_together": {"ωB97M-V": 6.6, "PBE0-D3(BJ)": 4.6, "r²SCAN-D4": 6.4, "LC-ωPBE-D3(BJ)": 4.9, "ωB97M-V in C-PCM": 4.7}}], "another_path": {"mechanism": "associative: the centre takes a new group, and the bond breaks afterwards", "points": ["the reactants' complex", "saddle 1", "intermediate 1", {"point": "saddle 7", "what": "Between the two ends of its descents, H19 moves from O8 to O5.", "unstable_mode_per_cm": "479i", "that_mode_mostly_changes": ["O5–H19", "O8–H19"], "free_energy_at_25_C_kJ_per_mol": {"ωB97M-V": 24.6, "PBE0-D3(BJ)": 25.0, "r²SCAN-D4": 13.7, "LC-ωPBE-D3(BJ)": 30.2, "ωB97M-V in C-PCM": 35.2}, "energy_without_thermal_terms_by_ωB97M-V_kJ_per_mol": -53.9, "centre": "Ge2", "centre's_charge": 1.84, "centre's_neighbours": [{"atoms": "Ge2–O5", "group": "O(Si), which leaves", "length_ang": 1.912, "bond_order": 0.5, "charge": -0.9, "hydrogen_bonds_accepted": 1}, {"atoms": "Ge2–O1", "group": "OH", "length_ang": 1.804, "bond_order": 0.69, "charge": -0.81, "hydrogen_bonds_accepted": 1, "angle_from_the_leaving_atom": 90}, {"atoms": "Ge2–O3", "group": "OH", "length_ang": 1.793, "bond_order": 0.73, "charge": -0.83, "hydrogen_bonds_accepted": 1, "angle_from_the_leaving_atom": 90}, {"atoms": "Ge2–F4", "group": "F", "length_ang": 1.831, "bond_order": 0.53, "charge": -0.62, "hydrogen_bonds_accepted": 0, "angle_from_the_leaving_atom": 176}, {"atoms": "Ge2–F7", "group": "F", "length_ang": 1.782, "bond_order": 0.59, "charge": -0.57, "hydrogen_bonds_accepted": 0, "angle_from_the_leaving_atom": 87}], "other_changing_bonds": [{"atoms": "O5–H19", "length_ang": 1.251, "bond_order": 0.37}, {"atoms": "O8–H19", "length_ang": 1.172, "bond_order": 0.45}]}, {"point": "intermediate 6", "what": "an adduct", "molecules": "GeSiH₆O₃F₂ + H₃O⁺ + 3 H₂O", "free_energy_at_25_C_kJ_per_mol": {"ωB97M-V": 14.8, "PBE0-D3(BJ)": 19.7, "r²SCAN-D4": 9.0, "LC-ωPBE-D3(BJ)": 23.6, "ωB97M-V in C-PCM": 26.4}, "energy_without_thermal_terms_by_ωB97M-V_kJ_per_mol": -65.0, "centre": "Ge2", "centre's_charge": 1.84, "centre's_neighbours": [{"atoms": "Ge2–O5", "group": "OH(Si), which leaves", "length_ang": 1.973, "bond_order": 0.43, "charge": -0.84, "hydrogen_bonds_accepted": 0}, {"atoms": "Ge2–O1", "group": "OH", "length_ang": 1.792, "bond_order": 0.73, "charge": -0.81, "hydrogen_bonds_accepted": 1, "angle_from_the_leaving_atom": 91}, {"atoms": "Ge2–O3", "group": "OH", "length_ang": 1.785, "bond_order": 0.75, "charge": -0.83, "hydrogen_bonds_accepted": 1, "angle_from_the_leaving_atom": 88}, {"atoms": "Ge2–F4", "group": "F", "length_ang": 1.828, "bond_order": 0.53, "charge": -0.59, "hydrogen_bonds_accepted": 1, "angle_from_the_leaving_atom": 176}, {"atoms": "Ge2–F7", "group": "F", "length_ang": 1.77, "bond_order": 0.61, "charge": -0.56, "hydrogen_bonds_accepted": 0, "angle_from_the_leaving_atom": 85}]}, {"point": "saddle 8", "what": "Between the two ends of its descents, Ge2–O5 breaks.", "unstable_mode_per_cm": "66i", "that_mode_mostly_changes": ["Ge2–O5"], "free_energy_at_25_C_kJ_per_mol": {"ωB97M-V": 36.4, "PBE0-D3(BJ)": 40.1, "r²SCAN-D4": 35.8, "LC-ωPBE-D3(BJ)": 46.2, "ωB97M-V in C-PCM": 43.9}, "energy_without_thermal_terms_by_ωB97M-V_kJ_per_mol": -43.9, "centre": "Ge2", "centre's_charge": 1.9, "centre's_neighbours": [{"atoms": "Ge2–O5", "group": "OH(Si), which leaves", "length_ang": 2.795, "bond_order": 0.07, "charge": -0.89, "hydrogen_bonds_accepted": 1}, {"atoms": "Ge2–O1", "group": "OH", "length_ang": 1.752, "bond_order": 0.81, "charge": -0.82, "hydrogen_bonds_accepted": 1, "angle_from_the_leaving_atom": 86}, {"atoms": "Ge2–O3", "group": "OH", "length_ang": 1.758, "bond_order": 0.81, "charge": -0.82, "hydrogen_bonds_accepted": 1, "angle_from_the_leaving_atom": 68}, {"atoms": "Ge2–F4", "group": "F", "length_ang": 1.747, "bond_order": 0.65, "charge": -0.55, "hydrogen_bonds_accepted": 0, "angle_from_the_leaving_atom": 78}, {"atoms": "Ge2–F7", "group": "F", "length_ang": 1.75, "bond_order": 0.64, "charge": -0.56, "hydrogen_bonds_accepted": 0, "angle_from_the_leaving_atom": 168}]}, "the products' complex"], "barrier_at_25_C_kJ_per_mol": {"ωB97M-V": 40.2, "PBE0-D3(BJ)": 40.1, "r²SCAN-D4": 40.8, "LC-ωPBE-D3(BJ)": 46.2, "ωB97M-V in C-PCM": 44.5}}, "other_minima": [{"point": "intermediate 7", "what": "an adduct", "molecules": "GeSiH₈O₄F₂ + H₃O⁺ + 2 H₂O", "free_energy_at_25_C_kJ_per_mol": {"ωB97M-V": -0.5, "PBE0-D3(BJ)": 15.0, "r²SCAN-D4": -1.9, "LC-ωPBE-D3(BJ)": 11.8, "ωB97M-V in C-PCM": 7.8}, "energy_without_thermal_terms_by_ωB97M-V_kJ_per_mol": -83.4, "centre": "Ge2", "centre's_charge": 1.79, "centre's_neighbours": [{"atoms": "Ge2–O5", "group": "O(Si), which leaves", "length_ang": 1.818, "bond_order": 0.65, "charge": -1.0, "hydrogen_bonds_accepted": 0}, {"atoms": "Ge2–O1", "group": "OH", "length_ang": 1.853, "bond_order": 0.61, "charge": -0.8, "hydrogen_bonds_accepted": 1, "angle_from_the_leaving_atom": 170}, {"atoms": "Ge2–O3", "group": "OH₂", "length_ang": 2.027, "bond_order": 0.38, "charge": -0.67, "hydrogen_bonds_accepted": 0, "angle_from_the_leaving_atom": 85}, {"atoms": "Ge2–F4", "group": "F", "length_ang": 1.812, "bond_order": 0.54, "charge": -0.62, "hydrogen_bonds_accepted": 0, "angle_from_the_leaving_atom": 95}, {"atoms": "Ge2–F7", "group": "F", "length_ang": 1.816, "bond_order": 0.53, "charge": -0.61, "hydrogen_bonds_accepted": 0, "angle_from_the_leaving_atom": 94}, {"atoms": "Ge2–O9", "group": "OH₂", "length_ang": 2.012, "bond_order": 0.39, "charge": -0.67, "hydrogen_bonds_accepted": 0, "angle_from_the_leaving_atom": 87}]}], "net_reaction": {"about": "That bond's reaction with the neutral reagent, between separate molecules in the continuum with no explicit water, each at 1 mol/L but for water, which is pure. Against eight measured equilibria, ωB97M-V's net reactions are 28 kJ/mol (109%) too favourable for the four in which HF replaces a borate's OH, and 6 (47%) off on average for the rest. Against the NBS tables (Wagman et al., J. Phys. Chem. Ref. Data 11, Suppl. 2, 1982), ωB97M-V in SMD hydrates a lone HF 14 kJ/mol (43%) too weakly, and a water 4 kJ/mol (16%) too strongly, which by itself makes the side with HF too high.", "smiles": "F + [OH][Ge]([OH])([F])[O][SiH3] >> O[SiH3] + [OH][Ge]([OH])([F])[F]", "free_energy_at_25_C_kJ_per_mol": {"ωB97M-V": -17.1, "PBE0-D3(BJ)": -16.2, "r²SCAN-D4": -21.1, "LC-ωPBE-D3(BJ)": -15.0, "CCSD(T)": -12.5, "ωB97M-V in C-PCM": -11.9}, "energy_without_thermal_terms_by_ωB97M-V_kJ_per_mol": -13.1}, "other_saddles_or_held_points": {"about": "These are the structures' own B3LYP-D4 energies, with no thermal terms, above the reactants' complex. None is on the paths above.", "list": [{"between": ["intermediate 7", "intermediate 2"], "is_a_saddle": true, "energy_kJ_per_mol": 10.9, "changing_bonds_ang": ["Ge–O 3.01"]}, {"between": ["intermediate 7", "intermediate 1"], "is_a_saddle": true, "energy_kJ_per_mol": 26.7, "changing_bonds_ang": ["O–H 1.07", "Ge–O 2.87", "O–H 1.41"]}, {"between": ["the reactants' complex", "intermediate 2"], "is_a_saddle": true, "energy_kJ_per_mol": 28.6, "changing_bonds_ang": ["Ge–F 2.46", "F–H 1.12", "O–H 1.22"]}, {"between": ["the products' complex", "intermediate 4"], "is_a_saddle": true, "energy_kJ_per_mol": 38.4, "changing_bonds_ang": ["Ge–O 2.78", "O–H 1.46", "O–H 1.05"]}]}, "starts_in_the_search": 9230, "series": ["Ge–OSiH₃, with OH or F on the centre, in which what changes is the number of F groups on the centre", "Ge(OH)₂F–OSiH₃ with each etchant"], "structures_ang": {"the separate cluster": ["O -0.633 0.822 -1.717", "Ge 0.634 -0.098 -0.923", "O 2.183 0.728 -1.031", "F 0.801 -1.667 -1.704", "O 0.139 -0.452 0.711", "Si -1.137 -0.211 1.744", "H -0.406 1.087 -2.625", "H 2.908 0.235 -0.610", "H -2.384 -0.746 1.149", "H -0.810 -0.936 2.991", "H -1.296 1.237 2.016"], "the reactants' complex": ["O 1.692 -0.426 0.320", "Ge 0.368 -0.920 1.368", "O 0.163 0.163 2.720", "F 0.734 -2.472 2.097", "O -1.103 -1.177 0.414", "Si -2.651 -1.709 0.785", "F -0.184 1.868 -2.205", "O -0.600 -0.471 -2.181", "O 0.006 2.757 1.847", "O 1.778 -1.629 -2.108", "O 1.333 2.130 -0.326", "H 1.765 -0.936 -0.532", "H 0.081 1.113 2.444", "H -3.184 -0.922 1.920", "H -2.605 -3.146 1.138", "H -3.451 -1.490 -0.438", "H 1.588 1.184 -0.108", "H -0.878 -0.701 -1.256", "H -0.420 0.619 -2.208", "H 0.286 -0.928 -2.292", "H 0.427 3.418 2.422", "H -0.902 3.074 1.708", "H 1.797 -2.599 -2.161", "H 2.480 -1.318 -2.703", "H 0.668 2.065 -1.143", "H 0.814 2.455 0.479"], "saddle 1": ["O -1.961 1.378 -0.437", "Ge -0.497 1.227 0.553", "O 0.942 0.616 -0.278", "F -0.116 2.955 0.608", "O -0.612 0.872 2.260", "Si -0.877 -0.445 3.239", "F -1.334 -1.059 0.393", "O -1.254 1.970 -3.043", "O 0.945 0.839 -2.828", "O 0.169 -2.805 -0.062", "O 2.281 -1.448 0.827", "H -2.386 0.506 -0.521", "H 1.427 -0.131 0.169", "H -2.278 -0.910 3.144", "H -0.612 0.040 4.613", "H 0.059 -1.545 2.916", "H -0.635 -1.896 0.149", "H -1.183 2.927 -3.187", "H -1.615 1.861 -2.129", "H 1.029 0.710 -1.814", "H 0.021 1.366 -2.975", "H 1.679 1.412 -3.118", "H 0.235 -2.971 -1.017", "H 1.050 -2.436 0.225", "H 2.334 -1.455 1.798", "H 3.190 -1.578 0.511"], "intermediate 1": ["O 1.335 2.434 -2.384", "Ge 0.881 1.440 -0.972", "O 0.063 2.106 0.502", "F -0.782 1.205 -1.731", "O 1.172 -0.351 -0.999", "Si 2.662 -1.117 -0.977", "F 2.538 1.704 -0.181", "O -2.732 -0.171 -0.616", "O -0.685 -1.440 2.417", "O -0.797 -1.837 -0.177", "O -1.823 0.818 1.626", "H 2.245 2.757 -2.282", "H 0.724 2.394 1.154", "H 2.384 -2.512 -1.388", "H 3.583 -0.476 -1.941", "H 3.247 -1.113 0.382", "H -1.185 -2.034 3.001", "H -2.213 0.417 -1.214", "H -1.648 -1.331 -0.401", "H -3.617 -0.288 -0.996", "H -1.402 0.005 2.045", "H 0.207 -1.378 2.798", "H -0.717 -1.800 0.830", "H -0.034 -1.266 -0.540", "H -1.052 1.363 1.199", "H -2.356 0.470 0.843"], "saddle 2": ["O -0.655 -1.709 0.988", "Ge -1.738 -0.269 0.850", "O -0.419 0.859 1.611", "F -3.111 -1.306 0.211", "O -1.720 0.710 -0.652", "Si -2.934 0.895 -1.783", "F -2.792 0.168 2.217", "O 3.321 -0.564 1.187", "O 1.507 -1.584 -0.410", "O 0.852 0.558 -1.705", "O 1.684 1.545 0.641", "H -1.136 -2.521 0.753", "H -0.281 0.690 2.557", "H -2.512 2.037 -2.627", "H -4.222 1.201 -1.120", "H -3.068 -0.315 -2.626", "H 1.303 -0.800 -1.028", "H 3.337 -0.916 2.092", "H 4.246 -0.560 0.889", "H 0.655 1.192 1.114", "H 0.670 -1.684 0.172", "H 2.254 -1.279 0.200", "H 0.935 0.718 -2.658", "H -0.098 0.671 -1.466", "H 1.557 1.382 -0.329", "H 2.366 0.881 0.922"], "intermediate 2": ["O -0.117 -0.905 0.810", "Ge 1.378 0.352 1.019", "O 1.368 0.617 -0.757", "F 2.818 1.436 1.270", "O 0.338 1.259 2.123", "Si 0.592 2.612 3.049", "F 2.298 -1.041 1.603", "O -0.907 -1.701 -3.083", "O 0.281 -2.881 -0.896", "O -0.849 0.614 -2.085", "O -2.367 0.357 0.058", "H 0.029 -1.662 0.163", "H -0.452 -2.232 -2.384", "H 0.964 3.773 2.206", "H -0.695 2.884 3.731", "H 1.650 2.372 4.059", "H 2.045 1.261 -1.028", "H -0.367 -1.798 -3.884", "H -0.880 -0.322 -2.551", "H -0.988 -0.472 0.589", "H -0.104 -3.724 -0.604", "H 1.230 -3.060 -1.008", "H 0.046 0.659 -1.603", "H -1.532 0.588 -1.348", "H -3.195 -0.147 -0.006", "H -2.584 1.163 0.557"], "saddle 3": ["O -0.221 0.774 -0.959", "Ge 0.647 -0.783 -0.579", "O 0.251 -0.449 1.305", "F 0.417 -2.499 -0.178", "O 2.364 -0.429 -0.315", "Si 3.656 -0.257 -1.328", "F 0.731 -1.200 -2.340", "O -2.047 1.708 0.479", "O -2.043 -1.541 -0.917", "O -2.410 -0.577 1.536", "O 0.893 1.922 2.107", "H -0.376 0.867 -1.914", "H -0.705 -0.576 1.554", "H 3.374 0.747 -2.384", "H 4.792 0.205 -0.496", "H 4.006 -1.548 -1.969", "H 0.513 0.488 1.612", "H -3.048 -0.897 2.192", "H -2.794 2.012 -0.067", "H -1.286 1.360 -0.161", "H -2.073 -2.476 -1.172", "H 0.996 2.525 1.353", "H -2.532 -1.072 -1.612", "H -2.511 -1.109 0.705", "H -2.347 0.871 0.992", "H 1.754 1.935 2.557"], "intermediate 3": ["O 0.604 -2.634 -0.308", "Ge 1.114 -0.684 -0.247", "O -0.728 -0.334 -0.818", "F 2.704 -1.251 0.380", "O 1.436 1.081 -0.125", "Si 2.128 2.153 -1.162", "F 1.620 -0.876 -1.968", "O -0.871 1.220 2.381", "O 0.401 -0.799 1.563", "O -2.037 -2.583 -0.185", "O -1.754 1.980 -0.115", "H -0.378 -2.821 -0.246", "H -1.396 -1.039 -0.600", "H 2.190 3.458 -0.459", "H 3.503 1.739 -1.540", "H 1.322 2.310 -2.400", "H -1.112 0.564 -0.564", "H 0.928 -3.074 -1.114", "H -0.290 1.884 2.783", "H -1.213 1.632 1.552", "H 1.072 -1.058 2.218", "H -1.365 2.758 -0.547", "H -0.095 0.050 1.923", "H -2.472 -2.689 0.677", "H -2.597 -3.047 -0.828", "H -2.712 2.057 -0.253"], "saddle 4": ["O 0.213 -2.243 -0.519", "Ge 0.617 -0.312 -0.707", "O -1.149 0.166 -0.736", "F 2.358 -0.733 -0.427", "O 1.139 1.516 -0.774", "Si 2.682 2.151 -0.587", "F 0.792 -0.570 -2.487", "O -1.999 -2.774 0.625", "O 0.520 -0.210 1.279", "O -1.809 -0.661 2.394", "O -0.901 2.723 -1.150", "H -0.688 -2.492 -0.072", "H -1.695 -0.488 -1.199", "H 2.506 3.616 -0.718", "H 3.217 1.819 0.750", "H 3.580 1.651 -1.650", "H -1.386 1.850 -1.110", "H 0.266 -2.719 -1.366", "H -2.049 -2.089 1.332", "H -1.999 -3.628 1.085", "H -0.376 -0.374 1.715", "H 0.179 2.246 -0.992", "H 1.189 -0.736 1.749", "H -2.446 0.063 2.276", "H -1.776 -0.825 3.351", "H -0.986 3.054 -2.062"], "intermediate 4": ["O 1.292 -2.386 0.065", "Ge 1.074 -0.396 0.287", "O -0.615 -0.498 -0.736", "F 2.675 -0.331 1.119", "O 0.902 1.534 0.242", "Si 1.690 2.603 -0.817", "F 1.879 -0.289 -1.326", "O -0.438 -2.937 -1.865", "O 0.110 -0.594 1.803", "O -1.135 2.395 1.339", "O -2.738 0.286 0.624", "H -1.102 -3.634 -1.737", "H -0.753 -1.345 -1.236", "H 1.374 3.948 -0.291", "H 3.138 2.330 -0.755", "H 1.162 2.444 -2.186", "H -1.450 -0.280 -0.221", "H 0.729 -2.770 -0.670", "H -0.138 -3.018 -2.785", "H 1.057 -2.871 0.877", "H 0.668 -0.422 2.577", "H -3.026 -0.300 1.344", "H 0.033 1.909 0.765", "H -1.807 1.687 1.175", "H -1.044 2.460 2.303", "H -3.538 0.474 0.106"], "saddle 5": ["O -1.240 0.583 1.517", "Ge -1.089 -0.938 0.429", "O -1.272 -0.154 -1.207", "F -0.670 -1.993 1.846", "O 0.832 -0.633 0.333", "Si 1.962 -1.078 1.525", "F -2.841 -1.367 0.582", "O -0.171 2.235 -1.645", "O -0.755 -2.707 -0.597", "O -0.149 2.652 0.911", "O 1.906 0.509 -1.606", "H -2.153 0.758 1.797", "H -0.714 1.402 -1.573", "H 3.224 -0.464 1.060", "H 2.092 -2.547 1.578", "H 1.552 -0.510 2.822", "H -2.187 -0.246 -1.517", "H -0.663 1.655 1.220", "H 1.292 1.248 -1.836", "H -0.609 2.816 -2.285", "H -0.988 -3.514 -0.104", "H 1.946 -0.058 -2.393", "H -1.203 -2.762 -1.459", "H 0.767 2.652 1.237", "H -0.108 2.625 -0.103", "H 1.239 -0.163 -0.530"], "intermediate 5": ["O -1.246 0.573 1.524", "Ge -1.097 -0.931 0.440", "O -1.271 -0.151 -1.203", "F -0.672 -2.009 1.842", "O 0.832 -0.634 0.340", "Si 1.961 -1.084 1.530", "F -2.847 -1.382 0.572", "O -0.179 2.232 -1.625", "O -0.751 -2.701 -0.604", "O -0.147 2.666 0.889", "O 1.912 0.502 -1.611", "H -2.158 0.735 1.811", "H -0.716 1.392 -1.559", "H 3.223 -0.465 1.072", "H 2.094 -2.552 1.574", "H 1.547 -0.525 2.830", "H -2.182 -0.253 -1.522", "H -0.629 1.731 1.202", "H 1.303 1.243 -1.839", "H -0.630 2.824 -2.246", "H -0.982 -3.510 -0.114", "H 1.946 -0.065 -2.398", "H -1.204 -2.753 -1.464", "H 0.770 2.669 1.216", "H -0.113 2.618 -0.137", "H 1.236 -0.171 -0.521"], "saddle 6": ["O 2.467 0.902 -1.164", "Ge 1.039 1.614 -0.370", "O -0.438 1.345 0.632", "F 0.756 3.187 -1.138", "O 1.494 -0.882 0.975", "Si 1.764 -0.848 2.609", "F 1.964 2.251 1.054", "O 0.033 0.637 -1.786", "O -0.520 -2.508 -0.033", "O -2.129 -0.513 0.287", "O -2.611 0.621 -2.045", "H 3.254 1.035 -0.611", "H -0.299 1.633 1.549", "H 3.114 -0.277 2.808", "H 1.701 -2.219 3.175", "H 0.762 0.000 3.303", "H -0.378 -2.786 -0.953", "H -0.955 0.744 -1.918", "H -3.114 1.452 -2.008", "H 0.458 0.619 -2.660", "H -0.713 -3.322 0.461", "H 0.797 -1.483 0.626", "H -1.578 -1.355 0.132", "H -2.493 -0.221 -0.601", "H -1.440 0.223 0.507", "H -2.933 0.150 -2.832"], "the products' complex": ["O -1.568 1.441 -0.824", "Ge -0.416 2.544 0.329", "O -0.886 1.435 1.652", "F -1.449 3.894 -0.156", "O 0.582 -0.840 1.561", "Si 0.275 -2.260 2.378", "F 0.548 3.636 1.414", "O 0.970 2.190 -0.760", "O 0.631 -1.731 -2.439", "O -1.585 -1.089 -0.896", "O 1.790 -0.279 -0.619", "H -1.534 0.402 -0.825", "H -0.623 1.808 2.511", "H 0.437 -2.057 3.838", "H 1.273 -3.229 1.877", "H -1.101 -2.736 2.098", "H 0.659 -1.387 -3.348", "H 1.734 2.748 -0.534", "H 1.389 -0.838 -1.365", "H 1.495 0.683 -0.752", "H 0.946 -2.649 -2.496", "H -0.022 -0.057 1.652", "H -2.415 -1.379 -1.305", "H -1.609 1.730 -1.751", "H -0.869 -1.405 -1.494", "H 1.346 -0.576 0.257"], "saddle 7": ["O -2.040 0.660 -0.140", "Ge -0.941 1.207 1.182", "O 0.175 0.116 2.065", "F -2.263 0.986 2.428", "O 0.419 1.569 -0.113", "Si 1.082 3.071 -0.473", "F -0.914 2.948 1.560", "O 1.290 -0.358 -1.295", "O -1.304 -1.208 -1.739", "O -0.955 -3.152 -0.202", "O 1.313 -1.943 0.722", "H -2.917 0.443 0.221", "H 0.961 -1.239 1.327", "H 1.766 3.638 0.708", "H 2.069 2.796 -1.544", "H 0.040 3.993 -0.971", "H -0.808 -3.999 -0.654", "H 1.460 -1.053 -0.569", "H 0.887 0.591 -0.737", "H 2.125 -0.172 -1.758", "H -1.630 -0.455 -1.123", "H -0.382 -0.952 -1.973", "H -1.200 -2.068 -1.130", "H -0.259 -0.218 2.868", "H -0.087 -2.901 0.200", "H 2.113 -2.300 1.137"], "intermediate 6": ["O -1.152 0.240 -1.281", "Ge -0.936 0.914 0.365", "O -0.029 0.037 1.628", "F -2.552 0.238 0.885", "O 0.757 1.768 -0.183", "Si 1.216 3.395 -0.034", "F -1.494 2.559 0.702", "O 2.340 0.126 -1.161", "O -2.616 -2.530 0.771", "O -0.826 -2.372 -1.026", "O 1.355 -1.956 0.293", "H -0.510 0.607 -1.912", "H 0.978 -1.336 0.962", "H 1.114 3.793 1.383", "H 2.619 3.428 -0.500", "H 0.352 4.227 -0.893", "H -0.969 -1.410 -1.291", "H 2.148 -0.718 -0.680", "H 1.471 1.081 -0.597", "H 3.269 0.337 -0.973", "H -3.467 -2.895 0.478", "H -1.565 -2.539 -0.316", "H -2.768 -1.570 0.897", "H -0.639 -0.430 2.225", "H 0.061 -2.354 -0.522", "H 1.842 -2.641 0.778"], "saddle 8": ["O -0.283 -1.371 -1.205", "Ge 0.309 0.025 -2.082", "O 1.709 0.919 -1.508", "F -1.008 1.047 -2.602", "O -0.252 1.498 0.225", "Si -1.434 2.671 0.250", "F 0.902 -0.643 -3.587", "O -2.366 -1.188 0.448", "O -0.309 -0.471 2.101", "O 1.319 -2.003 0.810", "O 3.371 -0.695 0.114", "H -1.111 -1.223 -0.658", "H 1.396 1.437 -0.734", "H -1.098 3.625 -0.828", "H -2.771 2.073 0.012", "H -1.438 3.359 1.565", "H -0.216 0.858 0.981", "H -2.858 -2.024 0.501", "H -0.404 -0.364 3.060", "H -3.038 -0.505 0.287", "H 4.027 -1.239 -0.352", "H -1.171 -0.803 1.753", "H 0.760 -1.939 -0.023", "H 0.792 -1.432 1.466", "H 2.972 -0.114 -0.570", "H 2.202 -1.500 0.575"], "intermediate 7": ["O 0.498 1.783 -0.193", "Ge 1.195 0.111 -0.587", "O 1.320 -0.204 1.412", "F 2.893 0.745 -0.544", "O 1.672 -1.637 -0.737", "Si 2.239 -2.494 -2.021", "F 1.017 0.344 -2.379", "O -1.515 2.104 1.206", "O -0.705 -0.535 -0.449", "O -0.904 0.165 2.870", "O -2.854 1.004 -0.803", "H 1.211 2.421 -0.036", "H 1.645 -1.102 1.597", "H 3.365 -1.803 -2.698", "H 2.719 -3.797 -1.497", "H 1.171 -2.751 -3.022", "H 0.487 -0.083 1.953", "H -1.498 -0.605 2.881", "H -2.215 1.781 0.569", "H -0.617 2.019 0.633", "H -0.842 -1.400 -0.869", "H -2.934 1.561 -1.596", "H -1.482 0.049 -0.685", "H -0.750 0.391 3.802", "H -1.416 1.396 1.915", "H -3.701 0.536 -0.722"]}, "run_times": ["search by a learned potential (OrbMol-v2) plus a model of solvation (26 atoms): 629 s on 32 vCPUs (Intel Xeon).", "convergence of saddles, with the descents to their ends, by B3LYP-D4 in C-PCM water, in PySCF, 14 runs (26 atoms): 235 to 1,860 s each on 8 vCPUs (AMD EPYC, Intel Xeon).", "relaxation of the lowest candidates by B3LYP-D4 in C-PCM water, in PySCF, 10 runs (26 atoms): 60 to 491 s each on 8 vCPUs (AMD EPYC, Intel Xeon).", "vibrations by B3LYP-D4 in C-PCM water, in PySCF, 17 runs (26 atoms): 621 to 1,297 s each on 16 vCPUs (AMD EPYC, Intel Xeon).", "def2-TZVPD single points in PySCF, in four functionals in SMD water, and in ωB97M-V also in C-PCM and a vacuum, 24 runs (2 to 26 atoms): 11 to 2,524 s each on 4 vCPUs (AMD EPYC, Intel Xeon).", "search by a learned potential (OrbMol-v2) plus a model of solvation, 2 runs (11 to 15 atoms): 71 to 392 s each on 16 vCPUs (AMD EPYC).", "relaxation of the lowest candidates by B3LYP-D4 in C-PCM water, in PySCF, 5 runs (2 to 15 atoms): 12 to 165 s each on 4 vCPUs (AMD EPYC, Intel Xeon).", "vibrations by B3LYP-D4 in C-PCM water, in PySCF, 5 runs (2 to 15 atoms): 7 to 311 s each on 4 vCPUs (AMD EPYC).", "search by a learned potential (OrbMol-v2) plus a model of solvation, 3 runs (2 to 7 atoms): 11 to 128 s each on 4 vCPUs (AMD EPYC).", "ωB97M-V/def2-QZVPPD single point in SMD water, in PySCF, 17 runs (26 atoms): 191 to 332 s each on 16 vCPUs (AMD EPYC, Intel Xeon).", "ωB97M-V/def2-QZVPPD single point in SMD water, in PySCF, 2 runs (11 to 15 atoms): 108 to 119 s each on 4 vCPUs (AMD EPYC, Intel Xeon)."]}